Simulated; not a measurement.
{"formula": "RbNaNbCl6", "space_group": "P-31c", "property": "relaxed structure and formation energy", "method": {"name": "r²SCAN+rVV10", "program": "dft"}, "notes": ["A learned potential took the relaxation's first steps, and DFT finished it. No distortion of lower symmetry was looked for, except any that an order of spins or orbitals brings, so the crystal may be unstable against one.", "The hull is built from a list of measured and predicted phases of these elements, in the same method. Most of those were relaxed by a learned potential and then loosely by DFT, which in a few left the potential's cell as it was.", "In our tests the cohesive energies of 22 transition metals missed by 0.4 eV per atom on average, and a compound carries its elements' errors in proportion.", "The formation energy is relative to bcc Rb, bcc Na, bcc Nb and Cl₂ molecules.", "Our list of phases has no other structure of this formula, so none was compared.", "Without a U, the gap in r²SCAN+rVV10 of a compound with moments on an open d shell can be several times too narrow.", "r²SCAN+rVV10 can choose the wrong magnetic order, or give one to a crystal that really has none."], "caution": "Some of these results are doubtful; see the notes after them.", "structure": {"cell": {"a": 6.83, "c": 13.68}, "sites": [["Rb", "2b", 0, 0, 0], ["Na", "2c", "1/3", "2/3", 0.25], ["Nb", "2d", "2/3", "1/3", 0.25], ["Cl", "12i", 0.0366, 0.3876, 0.6462]], "relaxed_in": "r²SCAN+rVV10", "before_relaxation": {"source": "a calculated one from the Alexandria database", "space_group": "P-31c", "cell": {"a": 7.021, "c": 14.066}, "sites": [["Rb", "2b", 0, 0, 0], ["Na", "2c", "1/3", "2/3", 0.25], ["Nb", "2d", "2/3", "1/3", 0.25], ["Cl", "12i", 0.042, 0.3914, 0.6492]]}}, "values": {"formation_energy_eV_per_atom": -1.873, "energy_above_hull_meV_per_atom": 57, "cohesive_energy_eV_per_atom": 3.72, "band_gap_eV": 0.42, "gap_is_direct": false, "least_direct_gap_eV": 0.44, "density_g_per_cm3": 2.49, "volume_Å3_per_atom": 30.7, "magnetic_order": "ferromagnetic", "kind_of_order_is_decided_in_this_method": false, "net_moment_μB_per_formula_unit": 1.0, "dimensions_of_bonding": 3, "is_polar": false, "nearest_neighbours_Å": {"Nb–Cl": 2.43, "Na–Cl": 2.76, "Rb–Cl": 3.23}, "neighbours": {"Rb": "6 Cl at 3.23 Å [RbCl₆ octahedron, angles 86 to 94°]", "Na": "6 Cl at 2.76 Å [NaCl₆ octahedron, angles 75 to 96°]", "Nb": "6 Cl at 2.43 Å [NbCl₆ octahedron, angles 87 to 94°]", "Cl": "1 Nb at 2.43 Å, 1 Na at 2.76 Å and 1 Rb at 3.23 Å"}, "shortest_distances_of_other_pairs_Å": {"Na–Nb": 3.94}, "lowest_mixture_of_other_formulas": [{"formula": "RbNbCl6", "space_group": "C2/c", "share_of_atoms": 0.356, "formation_energy_eV_per_atom": -1.826, "structure_is_from": "the Materials Project"}, {"formula": "Rb2NbCl6", "space_group": "Fm-3m", "share_of_atoms": 0.3, "formation_energy_eV_per_atom": -2.006, "structure_is_from": "the Materials Project"}, {"formula": "NaCl", "space_group": "Fm-3m", "share_of_atoms": 0.222, "formation_energy_eV_per_atom": -2.147, "structure_is_from": "the Materials Project"}, {"formula": "Nb3Cl8", "space_group": "P-3m1", "share_of_atoms": 0.122, "formation_energy_eV_per_atom": -1.655, "structure_is_from": "the Materials Project"}], "energy_above_that_mixture_meV_per_atom": 57}, "notes_on_the_results": {"notes": ["Through its 6 Cl, Na shares edges with 3 Nb. Through its 6 Cl, Nb shares edges with 3 Na. That count leaves out Rb.", "The magnetic order is undecided, since the lowest states are too close to rank with confidence.", "The gap depends on the order: in r²SCAN+rVV10 and on the same k-points, another state, with opposed spins and no net moment, has a gap that is 0.08 eV wider.", "A distortion to a lower symmetry strains the crystal by up to 0.6% and shifts atoms by up to 0.04 Å, which is averaged out in the structure that is given. Before that averaging, Nb has 6 Cl (2 at 2.41, 2 at 2.43 and 2 at 2.44 Å).", "The band gap is indirect, from M to Γ. Both edges of the gap belong to the majority spin. The least direct gap within one spin lies at M."], "on_the_method": {"known_error": "On compounds with a large volume per atom in our tests, it missed measured formation enthalpies by 0.06 eV per atom and volumes by 1.7% on average. Its competing phases and elements may have used any of our builds. Put on one zero, their energies agreed within 0.13 meV per atom in nine of ten, but about one magnetic run in fifty ended in another state."}}, "run_times": {"relaxation_and_ground_state": ["The learned potential PET-MAD, first guess at the structure, which DFT may not use (18 atoms): 11 s on 4 vCPUs (AMD EPYC).", "r²SCAN+rVV10 single point, 9 runs (spin-polarised): from 16 s (18 atoms, 48 k-points, light settings) to 62 s (18 atoms, 256 k-points) on 16 vCPUs, summing to 4.5 min.", "r²SCAN+rVV10 relaxation (18 atoms, 75 k-points, spin-polarised, 8 steps): 3.1 min on 16 vCPUs (Intel Xeon).", "r²SCAN+rVV10 single point (18 atoms, 75 k-points, light settings): 19 s on 4 vCPUs (Intel Xeon).", "r²SCAN+rVV10 single point, 18 runs (spin-polarised): from 9 s (18 atoms, 50 k-points, light settings) to 87 s (36 atoms, 48 k-points, light settings) on 16 vCPUs, summing to 8.5 min.", "r²SCAN+rVV10 relaxation, 2 runs (spin-polarised, 8 steps): 52 s (18 atoms, 45 k-points) and 92 s (36 atoms, 20 k-points) on 16 vCPUs (Intel Xeon).", "r²SCAN+rVV10 single point with band energies, 2 runs (18 atoms, 75 k-points, spin-polarised): 18 s (bands at 10 k-points) and 54 s (bands at 74 k-points) on 16 vCPUs (Intel Xeon).", "Together these used 5.3 vCPU-hours."]}}